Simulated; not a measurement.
{"formula": "ZnSn(SO4)3", "space_group": "R3c", "property": "effective masses", "method": {"name": "r²SCAN without spin–orbit coupling or phonons, as the bare bands' conductivity masses, averaged over each edge's carriers at 300 K", "program": "The DFT code and BoltzTraP2 26.3.1", "known_error": "We have no test on bands as narrow as its holes', whose masses depend strongly on the functional, and whose real carriers often hop as small polarons, while in our tests the electrons' masses of 12 semiconductors were 8% off HSE06's."}, "notes": ["A carrier's mass is the harmonic mean over directions.", "The distance to the next band is the least at one k-point, among the states within 0.1 eV of the edge.", "A density-of-states mass gives the effective density of states at 300 K, and can lie under the conductivity mass where a band isn't parabolic.", "The remaining notes are on the crystal's structure and ground state.", "The gap in r²SCAN is typically 20 to 30% too narrow, by our tests."], "values": {"electron_mass_mₑ": 0.55, "electron_masses_by_direction_mₑ": {"in the ab plane": 0.53, "along c": 0.57}, "electron_density_of_states_mass_mₑ": 0.54, "effective_density_of_conduction_states_at_300_K_per_cm3": 9.9e+18, "conduction_bottom_at": "Γ", "distance_to_the_next_conduction_band_eV": 2.25, "hole_mass_mₑ": 7.5, "hole_masses_by_direction_mₑ": {"in the ab plane": 6.2, "along c": 13}, "hole_density_of_states_mass_mₑ": 5.6, "effective_density_of_valence_states_at_300_K_per_cm3": 3.3e+20, "valence_top_at": "Γ", "distance_to_the_next_valence_band_eV": 0.0}, "structure": {"cell": {"a": 8.651, "c": 21.581}, "sites": [["Zn", "6a", 0, 0, -0.0067], ["Sn", "6a", 0, 0, 0.21], ["S", "18b", -0.0027, 0.2907, 0.1023], ["O", "18b", 0.0138, 0.1872, 0.7705], ["O", "18b", -0.0103, 0.1891, 0.0482], ["O", "18b", 0.1477, 0.4526, 0.8277], ["O", "18b", 0.161, 0.4606, 0.1048]], "relaxed_in": "r²SCAN", "starting_structure": "a calculated one from the Materials Project"}, "ground_state": {"method": "r²SCAN", "program": "dft", "energy_above_hull_meV_per_atom": 0, "magnetic_order": "none"}, "run_times": {"this_property": ["r²SCAN single point with band energies, 5 runs (34 atoms, 3×3×3 k-mesh): from 15 s (bands at 19 k-points) to 98 s (bands at 320 k-points) on 16 vCPUs (AMD EPYC), summing to 4.4 min.", "BoltzTraP2, band interpolation and Boltzmann transport (34 atoms, 10 bands, 161 irreducible k-points): 5 s on 4 vCPUs (AMD EPYC).", "Together these used 70 vCPU-minutes."]}}